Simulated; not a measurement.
{"formula": "Sr2LaNbO6", "space_group": "C2/m", "property": "elastic stiffness", "method": {"name": "r²SCAN, from the stresses under strains of about 1% with the atoms relaxed, at 0 K", "program": "dft", "known_error": "In our tests of r²SCAN on semiconductors and insulators without moments, the bulk modulus was typically 6% from the measured one (167 crystals), and the shear modulus 4%, mostly too high (57)."}, "notes": ["The constants are the independent ones, in Voigt's notation, with x along a and y in the plane of a and b.", "The first three moduli are a polycrystal's, as Hill's means of Reuss's and Voigt's bounds, and they give the sound speeds and the Debye temperature. The hydrostatic bulk modulus is a single crystal's, in the limit of zero pressure. The minimum conductivity is Cahill's estimate of what vibrations alone would carry in the same solid fully disordered, at high temperature, and isn't the crystal's.", "An elastically stable crystal can still have unstable vibrations.", "The remaining notes are on the crystal's structure and ground state.", "In a wide-gap oxide of Ti, V, Nb, Ta, Mo or W, the gap in r²SCAN is typically 0 to 15% below the measured edge of absorption, by our tests."], "caution": "Some of these results are doubtful; see the notes after them.", "values": {"bulk_modulus_GPa": 132, "shear_modulus_GPa": 46.8, "young_modulus_GPa": 126, "poisson_ratio": 0.34, "elastically_stable": true, "elastic_constants_GPa": {"C11": 226, "C12": 62.2, "C13": 103, "C22": 202, "C23": 112, "C33": 221, "C44": 68.7, "C55": 63.1, "C66": 18.4, "C15": 5.2, "C25": -10.2, "C35": -22.1, "C46": -10.9}, "density_g_per_cm3": 5.5, "hydrostatic_bulk_modulus_GPa": 131, "bulk_modulus_bounds_GPa": [131, 134], "shear_modulus_bounds_GPa": [38.9, 54.8], "universal_anisotropy_index": 2.1, "bulk_over_shear_modulus": 2.82, "young_moduli_along_x_y_z_GPa": [173, 145, 130], "linear_compressibilities_along_x_y_z_per_TPa": [2.75, 3.2, 1.71], "longitudinal_sound_speed_km_per_s": 5.95, "transverse_sound_speed_km_per_s": 2.92, "mean_sound_speed_km_per_s": 3.28, "debye_temperature_K": 394, "minimum_lattice_thermal_conductivity_W_per_m_K": 1.1}, "structure": {"cell": {"a": 10.197, "b": 5.969, "c": 6.018, "beta": 124}, "sites": [["Sr", "4i", 0.2455, 0, 0.7239], ["La", "2a", 0, 0, 0], ["Nb", "2d", 0, 0.5, 0.5], ["O", "4i", 0.2779, 0, 0.1696], ["O", "8j", 0.0631, 0.266, 0.3391]], "relaxed_in": "r²SCAN", "starting_structure": "a calculated one from the Alexandria database"}, "ground_state": {"method": "r²SCAN", "program": "dft", "energy_above_hull_meV_per_atom": 32, "magnetic_order": "none"}, "notes_on_the_results": {"notes": ["The crystal is so anisotropic that its polycrystal's shear modulus, and what follows from that, is only a rough guide.", "The remaining notes are on the crystal's structure and ground state.", "Another structure of this formula, one built by analogy with a form of Sr₂YNbO₆, in space group P2_1/c, lies 16 meV per atom below the crystal."]}, "run_times": {"this_property": ["r²SCAN relaxation in a fixed cell for the elastic constants, 9 runs (10 atoms, 5×5×5 k-mesh): from 7 s (1 step) to 24 s (4 steps) on 16 vCPUs (Intel Xeon), summing to 2.0 min."]}}